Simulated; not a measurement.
{"formula": "Fe2IrB", "space_group": "Cmcm", "property": "orbital make-up of the electronic states", "method": {"name": "r²SCAN, with Löwdin's projections of the states", "program": "our DFT code", "known_error": "In our tests on 61 crystals, our DFT code and VASP agreed within 0.05 eV on a centre and 1 point on a share nine times in ten, but another choice of orbitals often changes a share by 10 to 60% of itself, and typically moves a centre by 0.1 eV, or by 0.3 for an early metal's d and 0.7 for a metal's p."}, "notes": ["Our DFT code projects the states on free atoms' orbitals, made orthogonal by Löwdin's method, and our own script averages over energy, so counts and shares are approximate.", "A shell's centre is the mean energy of the middle 80% of its filled states, over all its element's atoms, and its marks are the means around their 10% and 90% points. Its count includes its share of the bonds, so a formally empty shell has one too.", "Energies are from the Fermi level, and states are counted down to −12 eV, or −17 for B 2p. A shell may have gaps between its marks, so its centre is a mean and needn't be a level. Weight in a distant band can pull a mark far out, and the centre too.", "Densities of states are of both spins, and are converged to about 5%, except beside narrow peaks and in dips. Those at the Fermi level are averaged over about 0.1 eV, so beside a steep edge they take in its tail.", "The rest of the states lies in shells that aren't named, such as most elements' outer s, or in no orbital, as between the atoms. Most metals' empty p shells aren't projected on, so their neighbours' counts and shares take in part of that weight.", "These states are calculated without spin–orbit coupling, which would split Ir 5d.", "The remaining notes are on the crystal's structure and ground state.", "r²SCAN puts the magnetic metals Cr, Fe and Co too low in energy beside many of their compounds, so one that has been made can seem unstable, most of all where that element is among its competing phases.", "r²SCAN can give a metal moments that are too large, or that the real one lacks, and can choose the wrong order."], "structure": {"cell": {"a": 2.843, "b": 8.631, "c": 7.011}, "sites": [["Fe", "8f", 0, 0.1435, 0.0608], ["Ir", "4c", 0, 0.4317, 0.25], ["B", "4c", 0, 0.7418, 0.25]], "relaxed_in": "r²SCAN", "starting_structure": "a calculated one from the Alexandria database"}, "values": {"filled_shells": {"Fe 3d": {"electrons_per_atom": 6.7, "centre_eV": -3.08, "lower_mark_eV": -5.6, "upper_mark_eV": -0.9}, "Ir 5d": {"electrons_per_atom": 7.9, "centre_eV": -3.85, "lower_mark_eV": -6.7, "upper_mark_eV": -1.1}, "B 2p": {"electrons_per_atom": 2.8, "centre_eV": -5.18, "lower_mark_eV": -7.7, "upper_mark_eV": -1.9}}, "states_at_the_fermi_level_per_eV_per_atom": 0.45, "mean_states_per_eV_per_atom_in_ranges_from_the_fermi_level": {"−1.5 to 0 eV": 0.72, "−0.3 to 0 eV": 0.47, "0 to 0.3 eV": 0.51, "0 to 1.5 eV": 0.71}, "shares_at_the_fermi_level_percent": {"Fe 3d": 58, "Ir 5d": 23, "B 2p": 9, "the rest": 9}, "states_at_the_fermi_level_per_eV_per_atom_of_its_element": {"Fe 3d": 0.52, "Ir 5d": 0.41, "B 2p": 0.16}}, "ground_state": {"method": "r²SCAN", "program": "our DFT code", "energy_above_hull_meV_per_atom": 50, "magnetic_order": "ferromagnetic"}, "notes_on_the_results": {"notes": ["Within 1.5 eV of the Fermi level the density of states, per eV and atom and averaged over about 0.1 eV, is highest (1.11) at −1.35 eV. Within 1.5 eV of the Fermi level it is lowest (0.45) at −0.05 eV."]}, "run_times": {"this_property": ["Our DFT code, r²SCAN single point with density of states (8 atoms, 845 k-points, 5,760-point k-mesh for the density of states, spin-polarised): 54 s on 16 vCPUs (AMD EPYC)."]}}